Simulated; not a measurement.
{"formula": "ScZrNi2Al4", "space_group": "Amm2", "property": "phonon-limited electrical resistivity", "method": {"name": "Harmonic phonons and their coupling to the electrons by linear response in r²SCAN, without spin–orbit coupling, and then the Boltzmann equation, whose result our own script scales to the converged plasma energy", "program": "dft", "known_error": "In our tests it gave 0.35 to 1.6 times the measured resistivities of 37 compounds, and typically 0.85 times."}, "notes": ["The mesh of phonons stands for a supercell 12 Å wide. The electrons' smearing of 0.4 eV, with which the phonons were calculated, can hide a weak charge-density wave. For the sums over the Fermi surface, the phonons and their coupling were interpolated onto a much denser mesh.", "The resistivity that is given without an axis is the inverse of the conductivity's mean over directions, the mean free path is a mean too, and the plasma energy a root mean square.", "In our tests on 20 superconductors, λ in r²SCAN was typically 1.5 times the value inferred from experiment."], "caution": "Some of these results are doubtful; see the notes after them.", "values": {"resistivity_300K_microohm_cm": 19, "resistivity_by_axis_300K_microohm_cm": {"a": 63, "b": 12, "c": 16}, "resistivity_rise_300K_percent_per_K": 0.38, "resistivity_77K_microohm_cm": 2.2, "resistivity_of_8nm_wire_along_best_of_three_axes_300K_microohm_cm": 24, "current_weighted_mean_free_path_300K_nm": 15, "drude_lifetime_300K_fs": 24, "electronic_thermal_conductivity_by_wiedemann_franz_300K_W_per_m_K": 40, "plasma_energy_eV": 3.3, "plasma_energy_by_axis_eV": {"a": 1.7, "b": 3.9, "c": 3.9}, "root_mean_square_fermi_speed_1e6_m_per_s": 0.51, "states_of_both_spins_at_fermi_level_per_eV_per_atom": 0.26, "electron_phonon_coupling_lambda": 0.17, "transport_electron_phonon_coupling": 0.19, "phonon_energy_below_which_half_of_the_transport_coupling_lies_meV": 20, "phonon_energy_below_which_half_of_the_resistivity_at_77K_lies_meV": 18}, "structure": {"cell": {"a": 6.525, "b": 4.03, "c": 9.535}, "sites": [["Sc", "2a", 0, 0, 0], ["Zr", "2b", 0.5, 0, 0.1354], ["Ni", "2a", 0, 0, 0.2751], ["Ni", "2b", 0.5, 0, 0.8602], ["Al", "4c", 0.2007, 0, 0.7132], ["Al", "4c", 0.3005, 0, 0.4229]], "relaxed_in": "r²SCAN", "starting_structure": "a calculated one from the Open Quantum Materials Database"}, "ground_state": {"method": "r²SCAN", "program": "dft", "energy_above_hull_meV_per_atom": 0, "magnetic_order": "none"}, "notes_on_the_results": {"notes": ["In μΩ cm, the resistivity is 1207 times the transport coupling, λ_tr, over the square of the plasma energy in eV, times 0.93 for how fully 300 K excites the phonons, and times 0.95 for the rest: the current favours the states that scatter least, and the bands change within kT of the Fermi level. The rise with temperature and the value at 77 K are by Ziman's formula, which at 77 K lay 10 to 80% above the full Boltzmann equation in our tests.", "The wire is a square one along b, the best of three directions at right angles, whose walls scatter every electron diffusely. Wires in other directions may differ: in our two tests on cubic metals, they gave up to 7% more in NiAl, and about twice as much in ReO₃.", "The mean free path isn't scaled to the converged plasma energy, and its convergence with the mesh for the Fermi surface wasn't checked. With an eighth of the points on the mesh for the Fermi surface, the resistivity comes out within 1%, and the wire's differs by under 1%. The full mesh's density of states is within 3% of the converged one. The phonons' own mesh wasn't refined. At q = (0, 0.5, 0.5), q = (0.5, 0, 0) and q = (0.5, 0, 1) in the reciprocal axes of the cell that is given, where a distortion would double the primitive cell, the phonons are merely interpolated, so an instability there could be missed."]}, "run_times": {"this_property": ["r²SCAN single point, 2 runs (8 atoms): 15 s (72 k-points) and 24 s (800 k-points) on 4 vCPUs (Intel Xeon).", "r²SCAN relaxation (8 atoms, 288 k-points, 4 steps): 12 s on 16 vCPUs (Intel Xeon).", "r²SCAN DFPT electron–phonon coupling with its ground state, Boltzmann resistivity and Eliashberg equations (8 atoms, 324 k-points, 12-point q-mesh, 6,144-point fine k- and q-mesh): 35 min on 60 vCPUs (Intel Xeon).", "Together these used 35 vCPU-hours."]}}